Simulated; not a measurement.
{"material": "amorphous La₀.₉Ti₀.₁O₁.₅₅ on GaN", "family": "amorphous insulators on GaN and silicon carbide", "design": {"channel": "GaN", "host": "La", "guest": "Ti", "share": 0.1, "nitrogen": 0}, "what": "band alignment of amorphous La₀.₉Ti₀.₁O₁.₅₅ on GaN(0001)", "method": "The line-up is the mean of 10 stacks in r²SCAN, and the insulator's edges are the median of 6 vibrating cells in dielectric-dependent PBE0. All were quenched with the learned potential PET-MAD. The channel's edges are HSE06's, with spin–orbit coupling. The code is our DFT code, but for the channel's lattice and spin–orbit shift and the permittivity, which are VASP's. The interfaces are abrupt, with no interlayer. A stack has a gap if r²SCAN gives it over 0.3 eV at its one k-point. The others are averaged in, and the barriers are unsound if they are the majority. The optical permittivity is from r²SCAN in VASP.", "check_against_measurements": {"summary": "Barriers for holes were compared with 18 photoemission values from three groups, mostly of simple oxides on GaN. A change of insulator within one group's values was 0.63 eV off, against 1.03 eV for predicting no change, but among the metal oxides alone it was hardly better than predicting no change. Barriers for electrons failed the same check (1.6 eV off, no better than no change), and oxynitrides, the interface's own dipole and the other properties are unchecked.", "properties": {"barrier for holes": {"bar": "missed, with an error in a change of 0.63 eV, where 0.5 was allowed and predicting no change gives 1.03", "least_change_taken_as_resolved": "0.65 eV"}}, "failed": {"barrier for electrons": "an error in a change of 1.63 eV, against a bar of 0.50 and 1.60 for predicting no change"}}, "known_limit": "Against 12 measured cases on GaN and SiC, ten of this method's conduction edges were within about 0.8 eV, as often high as low. MgO's was about 3 eV too low, and that of an oxide of Al and Ti 1.5 eV too high. So a change in the barrier for electrons between insulators was no better than predicting none.", "caveats": ["By our own rule, a cell is partly crystallised if its cations' strongest Bragg peak is over half a perfect crystal's. Glassy ones have 0.15 to 0.4 of it, and some lie between.", "The hybrid's gaps of these glasses can miss those of real films by about 2 eV either way. Silica's is 9.9 eV against a measured 8.9 (Afanas'ev and Stesmans, 2000), and MgO's barriers on GaN are 2.3 eV for holes and 0.1 for electrons, against a measured 1.2 and 2.8 (Supardan and colleagues, 2019)."], "against_photoemission": "This very pair wasn't compared. In the check's La₂O₃ on GaN, the barrier for holes is 0.97 eV below one group's measured value. This design may miss by another amount.", "percent_of_stacks_with_a_gap": 100.0, "channel_gap_ev": 3.154, "values": {"electron_barrier_ev": 1.851, "hole_barrier_ev": 0.11, "insulator_gap_ev": 5.115, "density_g_cm3": 6.003, "optical_permittivity": 4.311}, "standard_errors_of_sampling": {"electron_barrier_ev": 0.112, "hole_barrier_ev": 0.093, "insulator_gap_ev": 0.123, "density_g_cm3": 0.082, "optical_permittivity": 0.052}, "partly_crystallised_but_counted_with_the_rest": {"stacks": "4 of 10", "cells_of_the_glass": "3 of 6"}, "definitions": "The barrier for holes is the channel's valence edge less the insulator's, and that for electrons is the insulator's conduction edge less the channel's. By our own rule, the glass's valence edge passes over one filled level for every 20 anions, which in oxides usually puts it 0.2 to 0.7 eV under the highest, and with nitrogen can put it further. Its conduction edge passes over up to as many empty levels that are spread over fewer than ten atoms.", "run_times": ["r²SCAN and HSE06 on the channel's crystal in our DFT code (4 atoms): 11 s on 16 vCPUs (Intel Xeon).", "melt, quench and vibrations of the glass with PET-MAD, 6 runs (92 atoms): 1,781 to 1,910 s each on 4 vCPUs (AMD EPYC).", "r²SCAN relaxation of the glass in our DFT code, 6 runs (92 atoms): 167 to 620 s each on 16 vCPUs (AMD EPYC).", "levels of the glass in our DFT code, once with HSE06 and twice with dielectric-dependent PBE0, 6 runs (92 atoms): 241 to 458 s each on 16 vCPUs (AMD EPYC, Intel Xeon).", "melt and quench of the insulator on the channel with PET-MAD, 10 runs (274 atoms): 964 to 1,993 s each on 16 vCPUs (AMD EPYC).", "r²SCAN relaxation of the stack in our DFT code, 10 runs (364 atoms): 532 to 1,155 s each on 16 vCPUs (AMD EPYC, Intel Xeon)."]}